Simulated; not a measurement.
{"series": "CHCHCHCHC* + O* → CHCCHCHC* + OH*, on the clean faces of conductors", "what_changes": "the face", "about": "These values are gathered from the members' own records, and the series may have further members that aren't given here. A pair of members is compared in the methods that have both. The methods disagree on it if two put it in opposite orders, each by more than any stated margin, and it's otherwise too close to tell if one is within that margin. Signs are counted likewise. A percentage is null where the mean size is within the margin. Agreement between methods doesn't show that they're right.", "quantities": [{"quantity": "the reaction's energy, in eV", "methods_and_checks": ["Plane-wave PAW DFT. rev-vdW-DF2 made the structures and vibrations, from starts that learned potentials proposed, and r²SCAN+rVV10, optB88-vdW and RPBE are single points on those structures. optB88-vdW is close kin to rev-vdW-DF2, so their agreement shows little, and RPBE has no dispersion, so it binds large fragments too weakly. A star marks what is adsorbed. Each fragment is alone in its cell on a clean face, where a film that grows is crowded and rough. Energies are electronic, with no zero-point energy unless they say so. Against 9 binding energies of H, O and small molecules on Ru, Rh and Ir, derived from measurements, the mean absolute error was 0.33 eV (29% of the mean size) in rev-vdW-DF2, 0.49 (43%) in r²SCAN+rVV10, 0.33 (29%) in optB88-vdW and 0.29 (25%) in RPBE. In rev-vdW-DF2, all of them were too strong. RPBE's error is mostly that of NH₃ and two alkanes, which it binds too weakly or not at all. In rev-vdW-DF2, 7 differences between them of over 0.2 eV (0.61 on average) were 25% off, and 100% had the right sign. So rev-vdW-DF2 missed our pass mark (0.2 eV and 25%, with differences under 50% off and 85% right in sign). Trends between faces are barely tested. No measured case had a halogen, a precursor or a large ligand, or was on Mo or a compound."], "members": [{"member": "Ni(111)", "rev-vdW-DF2": -0.06, "r²SCAN+rVV10": -0.05, "optB88-vdW": -0.05, "RPBE": -0.11}, {"member": "Ru(10-11)", "rev-vdW-DF2": 0.5, "r²SCAN+rVV10": 0.51, "optB88-vdW": 0.48, "RPBE": 0.5}, {"member": "W(110)", "rev-vdW-DF2": 0.44, "r²SCAN+rVV10": 0.4, "optB88-vdW": 0.5, "RPBE": 0.49}], "agreement": {"margin": 0.05, "all methods but RPBE": {"on_each_member's_sign": {"agree": 2, "disagree": 0, "too_close_to_tell": 1}, "on_each_pair's_order": {"agree": 2, "disagree": 0, "too_close_to_tell": 1}}, "all methods": {"on_each_member's_sign": {"agree": 2, "disagree": 0, "too_close_to_tell": 1}, "on_each_pair's_order": {"agree": 2, "disagree": 0, "too_close_to_tell": 1}}, "r²SCAN+rVV10 against rev-vdW-DF2": {"on_each_member's_sign": {"agree": 2, "disagree": 0, "too_close_to_tell": 1}, "on_each_pair's_order": {"agree": 3, "disagree": 0}, "mean_difference": -0.00667, "mean_absolute_difference_as_percent_of_the_mean_size": 6.0, "mean_absolute_difference_in_changes_between_members_as_percent_of_their_mean_size": 8.9}, "optB88-vdW against rev-vdW-DF2": {"on_each_member's_sign": {"agree": 2, "disagree": 0, "too_close_to_tell": 1}, "on_each_pair's_order": {"agree": 2, "disagree": 0, "too_close_to_tell": 1}, "mean_difference": 0.0167, "mean_absolute_difference_as_percent_of_the_mean_size": 9.0, "mean_absolute_difference_in_changes_between_members_as_percent_of_their_mean_size": 14.3}, "RPBE against rev-vdW-DF2": {"on_each_member's_sign": {"agree": 3, "disagree": 0}, "on_each_pair's_order": {"agree": 2, "disagree": 0, "too_close_to_tell": 1}, "mean_difference": 0.0, "mean_absolute_difference_as_percent_of_the_mean_size": 10.0, "mean_absolute_difference_in_changes_between_members_as_percent_of_their_mean_size": 17.9}}}, {"quantity": "the barrier, as the rise from the reactants to the highest of them, the top and the products, in eV", "methods_and_checks": ["Plane-wave PAW DFT. rev-vdW-DF2 made the structures and vibrations, from starts that learned potentials proposed, and r²SCAN+rVV10, optB88-vdW and RPBE are single points on those structures. optB88-vdW is close kin to rev-vdW-DF2, so their agreement shows little, and RPBE has no dispersion, so it binds large fragments too weakly. A star marks what is adsorbed. Each fragment is alone in its cell on a clean face, where a film that grows is crowded and rough. Energies are electronic, with no zero-point energy unless they say so. Against 15 barriers of small molecules on Ru, Rh, Ir and NiAl, derived from measurements (three are those of functionals that match molecular beams, one of them RPBE), the mean absolute error was 0.41 eV (46% of the mean size) in rev-vdW-DF2, 0.50 (55%) in r²SCAN+rVV10, 0.35 (39%) in optB88-vdW and 0.16 (18%) in RPBE. On average rev-vdW-DF2 put the 7 from the gas 0.56 eV (77%) too low, the 5 splittings on the surface 0.29 eV (31%) too low and the 3 recombinations 0.28 eV (22%) too high. In rev-vdW-DF2, 29 differences between them of over 0.2 eV (0.87 on average) were 58% off, and 86% had the right sign. So rev-vdW-DF2 missed our pass mark (0.2 eV and 25%, with differences under 50% off and 85% right in sign). RPBE met it. Trends between faces are barely tested. No measured case had a halogen, a precursor or a large ligand, or was on Mo or a silicide."], "members": [{"member": "Ni(111)", "rev-vdW-DF2": 1.47, "r²SCAN+rVV10": 1.71, "optB88-vdW": 1.48, "RPBE": 1.45}, {"member": "Ru(10-11)", "rev-vdW-DF2": 1.7, "r²SCAN+rVV10": 1.86, "optB88-vdW": 1.73, "RPBE": 1.74}, {"member": "W(110)", "rev-vdW-DF2": 1.51, "r²SCAN+rVV10": 1.61, "optB88-vdW": 1.61, "RPBE": 1.63}], "agreement": {"margin": 0.05, "all methods but RPBE": {"on_each_member's_sign": {"agree": 3, "disagree": 0}, "on_each_pair's_order": {"agree": 2, "disagree": 1}}, "all methods": {"on_each_member's_sign": {"agree": 3, "disagree": 0}, "on_each_pair's_order": {"agree": 2, "disagree": 1}}, "r²SCAN+rVV10 against rev-vdW-DF2": {"on_each_member's_sign": {"agree": 3, "disagree": 0}, "on_each_pair's_order": {"agree": 2, "disagree": 0, "too_close_to_tell": 1}, "mean_difference": 0.167, "mean_absolute_difference_as_percent_of_the_mean_size": 10.7, "mean_absolute_difference_in_changes_between_members_as_percent_of_their_mean_size": 60.9}, "optB88-vdW against rev-vdW-DF2": {"on_each_member's_sign": {"agree": 3, "disagree": 0}, "on_each_pair's_order": {"agree": 2, "disagree": 0, "too_close_to_tell": 1}, "mean_difference": 0.0467, "mean_absolute_difference_as_percent_of_the_mean_size": 3.0, "mean_absolute_difference_in_changes_between_members_as_percent_of_their_mean_size": 39.1}, "RPBE against rev-vdW-DF2": {"on_each_member's_sign": {"agree": 3, "disagree": 0}, "on_each_pair's_order": {"agree": 2, "disagree": 0, "too_close_to_tell": 1}, "mean_difference": 0.0467, "mean_absolute_difference_as_percent_of_the_mean_size": 3.8, "mean_absolute_difference_in_changes_between_members_as_percent_of_their_mean_size": 60.9}}}]}